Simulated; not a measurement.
{"subject": "A step of wet etching: the Si–N bond of Si(NH₂)₃–N(SiH₃)₂, attacked in water by acetic acid, with 3 further water molecules", "context": "The cluster is a free molecule that stands for one site of silicon nitride, with no lattice to hold it. The etchant is met in etchants and developers with acetic acid. Clusters and etchants are crossed systematically, so this needn't be a workable etch, and one step's rate isn't a film's etch rate.", "cluster_smiles": "N[Si:1](N)(N)[N:2]([SiH3])[SiH3]", "etchant_smiles": "[OH:3]C(C)=O", "numbered_atoms": "1 is the centre, 2 leaves it, and 3 or an atom like it attacks. Protons on N, O, S and halogens are free to move, so the names are of the starting forms.", "total_charge": 0, "method": {"search": "A learned potential (OrbMol-v2), with a correction for the solvent that we fitted to DFT, searched at random for the complexes, intermediates and saddles, with protons passing directly or by way of the other molecules. It kept only paths on which the named etchant breaks the named bond, though a water may bind the centre too, and which leave the cluster's other bonds whole. So an attack by another of the molecules, on another bond or on a capping group may be faster. Most of that search ran on a quicker network that we taught to copy the potential, which then refined the lowest. All structures are closed shells, so no path by way of radicals, or of the solid's own electrons and holes, was searched.", "structures_and_vibrations": "B3LYP-D4 in PySCF, in a C-PCM continuum of water with SMD's radii (but at least 2 Å for metals), then converged the lowest candidates, followed each saddle downhill to both its ends by relaxations in short steps, and gave the vibrations, by differences of its forces. Its basis is def2-SVP on H to F, and def2-TZVP on heavier atoms without the main groups' f functions, with diffuse functions on N, chalcogens and halogens. Every structure, vibration and energy here is from DFT or beyond. ", "energies": "Final energies are single points by PySCF, in the def2-TZVPD basis with density fitting, in SMD's continuum of water at 25 °C, with SMD18's radii for Br and I and at least 2 Å for each metal. Elements past Kr have def2's scalar-relativistic core potentials, and there is no other relativity, no spin–orbit coupling and no counterpoise correction. The second continuum is C-PCM, with 1.2 times the van der Waals radii (1.32 Å for H, and at least 2.4 Å for metals) and no surface tensions. The values in a vacuum are on the same structures. There most ions with two or more negative charges don't bind their last electrons, which only the basis holds in. CCSD(T) is a composite estimate of its basis limit in a vacuum, with ωB97M-V's solvation energy added: Hartree–Fock in quadruple zeta, MP2's correlation extrapolated from triple and quadruple zeta (both by PySCF), and Psi4's DLPNO-CCSD(T) less its local MP2 in triple zeta, with its normal cut-offs, but for a tight one on pairs and looser ones on triples. The bases are jun-cc-pV(n+d)Z for H, B to F and Al to Cl, cc-pwCVnZ for the d block, and aug-cc-pwCVnZ less its highest diffuse shell for the heavier p block, with core potentials from Cu on. The d block's outer cores and the heavier p block's d shells are correlated, and other cores are frozen. On 14 small reactions of ours, the local approximation was 0.014 eV (0.6% of their mean size) from canonical CCSD(T) on average, and at most 0.04 eV (3%), and bound every complex a little too weakly.", "charges_and_bond_orders": "Charges, Wiberg's bond orders (both in intrinsic atomic orbitals) and frontier levels are ωB97M-V's in SMD. Atoms are numbered by their lines in that point's own structure, and angles are in degrees.", "free_energies": "A free energy adds to each method's energy the zero-point and thermal terms of a rigid rotor and harmonic oscillator, with Grimme's free-rotor entropy for soft modes, at 1 mol/L. Each state is the lowest arrangement that was found for it, with no symmetry number or entropy of conformers, so values are for one bond. Changes of conformer and of hydrogen bonds, the moves of protons away from an intermediate's centre or within the reactants' and products' complexes, and a metal's uptake of water are all taken to be fast.", "barriers_and_rates": "The barrier is the largest rise in free energy along the path, from the separate reactants, their complex, or any intermediate that is reached before that rise's top. B3LYP-D4, with estimated thermal terms, judges which minima off the path are so reached. But where such a minimum seemed deep enough to raise the barrier, and its way in lay within about 30 kJ/mol of that top, ωB97M-V at 25 °C settles it for all methods. Every method's barrier is along the path that is lowest by ωB97M-V, which needn't be its own lowest. Rates are Eyring's, with no tunnelling or recrossing. The continuum is that of pure water at 25 °C at every temperature, which is a rough stand-in for a hot or concentrated bath, and its own entropy is counted in the energy. Bringing molecules together costs a gas's entropy here, so a barrier from the separate reactants probably grows too fast with temperature, by roughly 15 kJ/mol in 100 K, and these rates give no reliable activation energy."}, "known_errors": "These calculations missed their check against measurements, in every method. On 31 measured rates of molecules in water, ωB97M-V's barriers are 13 kJ/mol (17%) off on average, which is over a hundredfold in rate. It orders 49 of 53 clearly different pairs of molecules' rates rightly, but its differences are about as far off as the measured ones are large. Against 19 etch rates of Si, Ge and their compounds, each taken as one site's barrier, it's 27 kJ/mol (30%) off, and orders only 16 of 21 clear pairs rightly, so it doesn't predict selectivities. Its 22 activation energies are 30 kJ/mol (51%) too low on average. No molecule tested an oxidation, fluoride's attack on Si, or any bond of Si or Ge but Si–O, and nothing tested HfO₂, ZrO₂, a low-k film or any III–V compound but AlN. For Si–N bonds, ωB97M-V's barriers are 38 kJ/mol (40%) too low on average against six etch rates of silicon nitride, and they wrongly make it faster than silica in dilute HF. In our own tests, three new searches in place of the one, with an earlier and less thorough way of following them up, moved 102 barriers by 4 kJ/mol (6%) on average, 13 of them by over 10, and by at most 26. Converging and vibrating the structures again in a triple-zeta basis on every atom moved 21 smaller cases' barriers by 1.2 kJ/mol (1.4%) on average, and by at most 4. The forces leave out the grid's response. Adding it, on a finer grid, moved 34 structures' free energies by 0.3 kJ/mol on average (0.4% of a typical barrier), and by at most 3.", "separate_reactants": {"about": "The zero of every level is the cluster alone at 1 mol/L, and the etchant together with its waters at 1 mol/L, each in the continuum.", "cluster": {"centre": "Si2", "centre's_charge": 1.73, "centre's_neighbours": [{"atoms": "Si2–N5", "group": "N(Si)(Si), which leaves", "length_ang": 1.753, "bond_order": 0.69, "charge": -1.33, "hydrogen_bonds_accepted": 0}, {"atoms": "Si2–N1", "group": "NH₂", "length_ang": 1.714, "bond_order": 0.82, "charge": -1.05, "hydrogen_bonds_accepted": 0, "angle_from_the_leaving_atom": 118}, {"atoms": "Si2–N3", "group": "NH₂", "length_ang": 1.719, "bond_order": 0.8, "charge": -1.04, "hydrogen_bonds_accepted": 0, "angle_from_the_leaving_atom": 104}, {"atoms": "Si2–N4", "group": "NH₂", "length_ang": 1.718, "bond_order": 0.8, "charge": -1.04, "hydrogen_bonds_accepted": 0, "angle_from_the_leaving_atom": 104}], "highest_filled_eV": -9.353, "lowest_empty_eV": 0.843}, "etchant_with_its_waters": {"molecules": "C₂H₄O₂ + 3 H₂O", "highest_filled_eV": -10.681}}, "mechanism": "associative: the centre takes a new group, and the bond breaks afterwards", "lowest_path_found": [{"point": "the reactants' complex", "molecules": "Si₃H₁₃N₄⁺ + C₂H₃O₂⁻ + 3 H₂O", "free_energy_at_25_C_kJ_per_mol": {"ωB97M-V": 3.4, "PBE0-D3(BJ)": -5.6, "r²SCAN-D4": -2.3, "LC-ωPBE-D3(BJ)": -3.7, "ωB97M-V in C-PCM": 18.4}, "energy_without_thermal_terms_by_ωB97M-V_kJ_per_mol": -50.2, "centre": "Si2", "centre's_charge": 1.76, "centre's_neighbours": [{"atoms": "Si2–N5", "group": "N(Si)(Si), which leaves", "length_ang": 1.722, "bond_order": 0.76, "charge": -1.34, "hydrogen_bonds_accepted": 0}, {"atoms": "Si2–N1", "group": "NH₂", "length_ang": 1.687, "bond_order": 0.89, "charge": -1.04, "hydrogen_bonds_accepted": 0, "angle_from_the_leaving_atom": 111}, {"atoms": "Si2–N3", "group": "NH₃", "length_ang": 1.829, "bond_order": 0.56, "charge": -0.81, "hydrogen_bonds_accepted": 0, "angle_from_the_leaving_atom": 105}, {"atoms": "Si2–N4", "group": "NH₂", "length_ang": 1.687, "bond_order": 0.87, "charge": -1.04, "hydrogen_bonds_accepted": 0, "angle_from_the_leaving_atom": 115}], "imaginary_modes_counted_as_real_per_cm": ["58i"]}, {"point": "saddle 1", "what": "Between the two ends of its descents, Si2–O13 forms.", "unstable_mode_per_cm": "64i", "that_mode_mostly_changes": ["Si2–O13"], "free_energy_at_25_C_kJ_per_mol": {"ωB97M-V": 43.4, "PBE0-D3(BJ)": 42.0, "r²SCAN-D4": 42.2, "LC-ωPBE-D3(BJ)": 38.7, "ωB97M-V in C-PCM": 72.9}, "energy_without_thermal_terms_by_ωB97M-V_kJ_per_mol": -17.0, "centre": "Si2", "centre's_charge": 1.75, "centre's_neighbours": [{"atoms": "Si2–N5", "group": "N(Si)(Si), which leaves", "length_ang": 1.711, "bond_order": 0.79, "charge": -1.32, "hydrogen_bonds_accepted": 0}, {"atoms": "Si2–N1", "group": "NH₂", "length_ang": 1.689, "bond_order": 0.87, "charge": -1.02, "hydrogen_bonds_accepted": 0, "angle_from_the_leaving_atom": 110}, {"atoms": "Si2–N3", "group": "NH₂", "length_ang": 1.709, "bond_order": 0.82, "charge": -1.01, "hydrogen_bonds_accepted": 1, "angle_from_the_leaving_atom": 116}, {"atoms": "Si2–N4", "group": "NH₃", "length_ang": 1.863, "bond_order": 0.54, "charge": -0.77, "hydrogen_bonds_accepted": 0, "angle_from_the_leaving_atom": 106}, {"atoms": "Si2–O13", "group": "OH₂", "length_ang": 3.036, "bond_order": 0.05, "charge": -0.84, "hydrogen_bonds_accepted": 0, "angle_from_the_leaving_atom": 86}]}, {"point": "intermediate 1", "what": "an adduct", "molecules": "Si₃H₁₅N₄O⁺ + C₂H₃O₂⁻ + 2 H₂O", "free_energy_at_25_C_kJ_per_mol": {"ωB97M-V": 9.5, "PBE0-D3(BJ)": 3.4, "r²SCAN-D4": 0.6, "LC-ωPBE-D3(BJ)": -0.1, "ωB97M-V in C-PCM": 26.4}, "energy_without_thermal_terms_by_ωB97M-V_kJ_per_mol": -58.1, "centre": "Si2", "centre's_charge": 1.7, "centre's_neighbours": [{"atoms": "Si2–N5", "group": "N(Si)(Si), which leaves", "length_ang": 1.762, "bond_order": 0.66, "charge": -1.34, "hydrogen_bonds_accepted": 0}, {"atoms": "Si2–N1", "group": "NH₂", "length_ang": 1.711, "bond_order": 0.84, "charge": -1.02, "hydrogen_bonds_accepted": 0, "angle_from_the_leaving_atom": 116}, {"atoms": "Si2–N3", "group": "NH₂", "length_ang": 1.743, "bond_order": 0.77, "charge": -0.99, "hydrogen_bonds_accepted": 1, "angle_from_the_leaving_atom": 118}, {"atoms": "Si2–N4", "group": "NH₃", "length_ang": 2.027, "bond_order": 0.4, "charge": -0.76, "hydrogen_bonds_accepted": 0, "angle_from_the_leaving_atom": 91}, {"atoms": "Si2–O13", "group": "OH₂", "length_ang": 1.833, "bond_order": 0.46, "charge": -0.75, "hydrogen_bonds_accepted": 0, "angle_from_the_leaving_atom": 93}]}, {"point": "saddle 2", "what": "Between the two ends of its descents, H18 moves from O14 to N3, H34 moves from O13 to O12 and H35 moves from O12 to O14.", "unstable_mode_per_cm": "696i", "that_mode_mostly_changes": ["O12–H35", "O14–H35"], "free_energy_at_25_C_kJ_per_mol": {"ωB97M-V": 51.2, "PBE0-D3(BJ)": 38.8, "r²SCAN-D4": 31.1, "LC-ωPBE-D3(BJ)": 39.2, "ωB97M-V in C-PCM": 76.5}, "energy_without_thermal_terms_by_ωB97M-V_kJ_per_mol": -12.4, "centre": "Si2", "centre's_charge": 1.71, "centre's_neighbours": [{"atoms": "Si2–N5", "group": "N(Si)(Si), which leaves", "length_ang": 1.77, "bond_order": 0.66, "charge": -1.33, "hydrogen_bonds_accepted": 0}, {"atoms": "Si2–N1", "group": "NH₂", "length_ang": 1.715, "bond_order": 0.84, "charge": -1.02, "hydrogen_bonds_accepted": 0, "angle_from_the_leaving_atom": 119}, {"atoms": "Si2–N3", "group": "NH₂", "length_ang": 1.776, "bond_order": 0.7, "charge": -0.96, "hydrogen_bonds_accepted": 1, "angle_from_the_leaving_atom": 114}, {"atoms": "Si2–N4", "group": "NH₃", "length_ang": 2.127, "bond_order": 0.34, "charge": -0.77, "hydrogen_bonds_accepted": 0, "angle_from_the_leaving_atom": 88}, {"atoms": "Si2–O13", "group": "OH", "length_ang": 1.741, "bond_order": 0.58, "charge": -0.89, "hydrogen_bonds_accepted": 1, "angle_from_the_leaving_atom": 99}], "other_changing_bonds": [{"atoms": "N3–H18", "length_ang": 1.592, "bond_order": 0.21}, {"atoms": "O12–H34", "length_ang": 1.042, "bond_order": 0.63}, {"atoms": "O12–H35", "length_ang": 1.244, "bond_order": 0.39}, {"atoms": "O13–H34", "length_ang": 1.503, "bond_order": 0.21}, {"atoms": "O14–H18", "length_ang": 1.053, "bond_order": 0.62}, {"atoms": "O14–H35", "length_ang": 1.181, "bond_order": 0.45}]}, {"point": "intermediate 2", "what": "an adduct", "molecules": "Si₃H₁₅N₄O⁺ + C₂H₃O₂⁻ + 2 H₂O", "free_energy_at_25_C_kJ_per_mol": {"ωB97M-V": -43.2, "PBE0-D3(BJ)": -48.9, "r²SCAN-D4": -53.7, "LC-ωPBE-D3(BJ)": -50.3, "ωB97M-V in C-PCM": -30.5}, "energy_without_thermal_terms_by_ωB97M-V_kJ_per_mol": -124.1, "centre": "Si2", "centre's_charge": 1.73, "centre's_neighbours": [{"atoms": "Si2–N5", "group": "N(Si)(Si), which leaves", "length_ang": 1.758, "bond_order": 0.67, "charge": -1.34, "hydrogen_bonds_accepted": 0}, {"atoms": "Si2–N1", "group": "NH₂", "length_ang": 1.732, "bond_order": 0.79, "charge": -1.0, "hydrogen_bonds_accepted": 1, "angle_from_the_leaving_atom": 118}, {"atoms": "Si2–N3", "group": "NH₃", "length_ang": 1.971, "bond_order": 0.44, "charge": -0.76, "hydrogen_bonds_accepted": 0, "angle_from_the_leaving_atom": 94}, {"atoms": "Si2–N4", "group": "NH₃", "length_ang": 1.984, "bond_order": 0.44, "charge": -0.76, "hydrogen_bonds_accepted": 0, "angle_from_the_leaving_atom": 94}, {"atoms": "Si2–O13", "group": "OH", "length_ang": 1.648, "bond_order": 0.77, "charge": -0.93, "hydrogen_bonds_accepted": 0, "angle_from_the_leaving_atom": 114}]}, {"point": "saddle 3", "what": "Between the two ends of its descents, Si2–O11 forms.", "unstable_mode_per_cm": "89i", "that_mode_mostly_changes": ["Si2–O11"], "free_energy_at_25_C_kJ_per_mol": {"ωB97M-V": 4.8, "PBE0-D3(BJ)": 6.0, "r²SCAN-D4": -2.4, "LC-ωPBE-D3(BJ)": 1.4, "ωB97M-V in C-PCM": 21.9}, "energy_without_thermal_terms_by_ωB97M-V_kJ_per_mol": -76.5, "centre": "Si2", "centre's_charge": 1.71, "centre's_neighbours": [{"atoms": "Si2–N5", "group": "N(Si)(Si), which leaves", "length_ang": 1.78, "bond_order": 0.66, "charge": -1.33, "hydrogen_bonds_accepted": 0}, {"atoms": "Si2–N1", "group": "NH₂", "length_ang": 1.78, "bond_order": 0.71, "charge": -0.98, "hydrogen_bonds_accepted": 1, "angle_from_the_leaving_atom": 105}, {"atoms": "Si2–N3", "group": "NH₃", "length_ang": 1.959, "bond_order": 0.46, "charge": -0.75, "hydrogen_bonds_accepted": 0, "angle_from_the_leaving_atom": 98}, {"atoms": "Si2–N4", "group": "NH₃", "length_ang": 1.959, "bond_order": 0.45, "charge": -0.75, "hydrogen_bonds_accepted": 0, "angle_from_the_leaving_atom": 97}, {"atoms": "Si2–O11", "group": "O(C)", "length_ang": 2.491, "bond_order": 0.16, "charge": -0.68, "hydrogen_bonds_accepted": 0, "angle_from_the_leaving_atom": 173}, {"atoms": "Si2–O13", "group": "OH", "length_ang": 1.686, "bond_order": 0.69, "charge": -0.93, "hydrogen_bonds_accepted": 0, "angle_from_the_leaving_atom": 97}]}, {"point": "intermediate 3", "what": "an adduct", "molecules": "Si₃C₂H₁₈N₄O₃ + 2 H₂O", "free_energy_at_25_C_kJ_per_mol": {"ωB97M-V": -15.4, "PBE0-D3(BJ)": -14.9, "r²SCAN-D4": -20.9, "LC-ωPBE-D3(BJ)": -22.6, "ωB97M-V in C-PCM": -7.8}, "energy_without_thermal_terms_by_ωB97M-V_kJ_per_mol": -97.4, "centre": "Si2", "centre's_charge": 1.69, "centre's_neighbours": [{"atoms": "Si2–N5", "group": "N(Si)(Si), which leaves", "length_ang": 1.828, "bond_order": 0.61, "charge": -1.32, "hydrogen_bonds_accepted": 0}, {"atoms": "Si2–N1", "group": "NH₃", "length_ang": 2.0, "bond_order": 0.43, "charge": -0.74, "hydrogen_bonds_accepted": 0, "angle_from_the_leaving_atom": 90}, {"atoms": "Si2–N3", "group": "NH₃", "length_ang": 1.991, "bond_order": 0.44, "charge": -0.75, "hydrogen_bonds_accepted": 0, "angle_from_the_leaving_atom": 175}, {"atoms": "Si2–N4", "group": "NH₂", "length_ang": 1.815, "bond_order": 0.66, "charge": -0.98, "hydrogen_bonds_accepted": 1, "angle_from_the_leaving_atom": 97}, {"atoms": "Si2–O11", "group": "O(C)", "length_ang": 1.862, "bond_order": 0.45, "charge": -0.64, "hydrogen_bonds_accepted": 0, "angle_from_the_leaving_atom": 89}, {"atoms": "Si2–O13", "group": "OH", "length_ang": 1.751, "bond_order": 0.56, "charge": -0.88, "hydrogen_bonds_accepted": 1, "angle_from_the_leaving_atom": 93}]}, {"point": "saddle 4", "what": "Between the two ends of its descents, Si2–N5 breaks.", "unstable_mode_per_cm": "104i", "that_mode_mostly_changes": ["Si2–N5"], "free_energy_at_25_C_kJ_per_mol": {"ωB97M-V": 61.0, "PBE0-D3(BJ)": 59.3, "r²SCAN-D4": 49.8, "LC-ωPBE-D3(BJ)": 61.9, "ωB97M-V in C-PCM": 67.8}, "energy_without_thermal_terms_by_ωB97M-V_kJ_per_mol": -16.2, "centre": "Si2", "centre's_charge": 1.78, "centre's_neighbours": [{"atoms": "Si2–N5", "group": "N(Si)(Si), which leaves", "length_ang": 2.851, "bond_order": 0.08, "charge": -1.4, "hydrogen_bonds_accepted": 2}, {"atoms": "Si2–N1", "group": "NH₃", "length_ang": 1.877, "bond_order": 0.52, "charge": -0.76, "hydrogen_bonds_accepted": 0, "angle_from_the_leaving_atom": 71}, {"atoms": "Si2–N3", "group": "NH₃", "length_ang": 1.893, "bond_order": 0.51, "charge": -0.76, "hydrogen_bonds_accepted": 0, "angle_from_the_leaving_atom": 70}, {"atoms": "Si2–N4", "group": "NH₂", "length_ang": 1.737, "bond_order": 0.77, "charge": -1.0, "hydrogen_bonds_accepted": 1, "angle_from_the_leaving_atom": 174}, {"atoms": "Si2–O11", "group": "O(C)", "length_ang": 1.805, "bond_order": 0.5, "charge": -0.66, "hydrogen_bonds_accepted": 0, "angle_from_the_leaving_atom": 78}, {"atoms": "Si2–O13", "group": "OH", "length_ang": 1.688, "bond_order": 0.68, "charge": -0.94, "hydrogen_bonds_accepted": 0, "angle_from_the_leaving_atom": 85}]}, {"point": "the products' complex", "molecules": "SiC₂H₁₁N₃O₃ + Si₂H₇N + 2 H₂O", "free_energy_at_25_C_kJ_per_mol": {"ωB97M-V": -40.8, "PBE0-D3(BJ)": -41.2, "r²SCAN-D4": -49.2, "LC-ωPBE-D3(BJ)": -42.3, "ωB97M-V in C-PCM": -33.2}, "energy_without_thermal_terms_by_ωB97M-V_kJ_per_mol": -107.9, "centre": "Si2", "centre's_charge": 1.75, "centre's_neighbours": [{"atoms": "Si2–N5", "group": "NH(Si)(Si), which leaves", "length_ang": 3.741, "bond_order": 0, "charge": -1.2, "hydrogen_bonds_accepted": 0}, {"atoms": "Si2–N1", "group": "NH₂", "length_ang": 1.733, "bond_order": 0.77, "charge": -1.02, "hydrogen_bonds_accepted": 1}, {"atoms": "Si2–N3", "group": "NH₃", "length_ang": 1.966, "bond_order": 0.43, "charge": -0.77, "hydrogen_bonds_accepted": 0}, {"atoms": "Si2–N4", "group": "NH₂", "length_ang": 1.749, "bond_order": 0.74, "charge": -1.0, "hydrogen_bonds_accepted": 1}, {"atoms": "Si2–O11", "group": "O(C)", "length_ang": 1.859, "bond_order": 0.46, "charge": -0.65, "hydrogen_bonds_accepted": 0}, {"atoms": "Si2–O13", "group": "OH", "length_ang": 1.665, "bond_order": 0.73, "charge": -0.93, "hydrogen_bonds_accepted": 0}]}], "net_reaction": {"about": "That bond's reaction with the neutral reagent, between separate molecules in the continuum with no explicit water, each at 1 mol/L but for water, which is pure. Against eight measured equilibria, ωB97M-V's net reactions are 28 kJ/mol (109%) too favourable for the four in which HF replaces a borate's OH, and 6 (47%) off on average for the rest.", "smiles": "CC(=O)O + N[Si](N)(N)N([SiH3])[SiH3] >> CC(=O)O[Si](N)(N)N + [SiH3]N[SiH3]", "free_energy_at_25_C_kJ_per_mol": {"ωB97M-V": -26.9, "PBE0-D3(BJ)": -22.2, "r²SCAN-D4": -28.8, "LC-ωPBE-D3(BJ)": -21.5, "CCSD(T)": -26.0, "ωB97M-V in C-PCM": -28.6}, "energy_without_thermal_terms_by_ωB97M-V_kJ_per_mol": -13.0}, "other_saddles_or_held_points": {"about": "These are the structures' own B3LYP-D4 energies, with no thermal terms, above the reactants' complex. None is on the paths above.", "list": [{"between": ["an adduct", "an adduct"], "is_a_saddle": true, "energy_kJ_per_mol": 11.6, "changing_bonds_ang": ["Si–O 2.94"]}, {"between": ["intermediate 2", "an adduct"], "is_a_saddle": true, "energy_kJ_per_mol": 14.7, "changing_bonds_ang": ["N–H 1.09", "O–H 1.59", "O–H 1.24", "O–H 1.03", "O–H 1.54", "O–H 1.20"]}, {"between": ["intermediate 2", "an adduct"], "is_a_saddle": true, "energy_kJ_per_mol": 45.4, "changing_bonds_ang": ["Si–O 2.79", "N–H 1.09", "O–H 1.56"]}, {"between": ["the products' complex", "a side reaction's product"], "is_a_saddle": true, "energy_kJ_per_mol": 58.6, "changing_bonds_ang": ["Si–N 2.48", "N–Si 3.01"]}, {"between": ["the products' complex", "an adduct"], "is_a_saddle": true, "energy_kJ_per_mol": 73.6, "changing_bonds_ang": ["Si–N 2.72", "O–H 1.03", "O–H 1.54"]}]}, "starts_in_the_search": 8005, "series": ["Si–N(SiH₃)₂, with NH₂ or OH on the centre, in which what changes is the number of OH groups on the centre", "Si–N(SiH₃)₂, with NH₂ or F on the centre, in which what changes is the number of F groups on the centre", "Si(NH₂)₃ bound to N, in which what changes is the group that leaves", "Si(NH₂)₃ bound to SiH₃ through a bridge, in which what changes is the bridge", "Si(NH₂)₃–N(SiH₃)₂ with each etchant"], "structures_ang": {"the separate cluster": ["N 1.807 -1.118 0.863", "Si 0.476 -0.040 0.820", "N 1.180 1.517 1.002", "N -0.638 -0.689 1.956", "N -0.447 0.081 -0.665", "Si -1.771 -1.019 -0.920", "Si 0.114 1.170 -1.901", "H 1.645 -2.122 0.871", "H 2.655 -0.896 0.346", "H 0.599 2.352 0.958", "H 1.931 1.647 1.678", "H -1.552 -0.261 2.090", "H -0.289 -1.055 2.839", "H -2.937 -0.713 -0.053", "H -2.219 -0.906 -2.331", "H -1.373 -2.428 -0.673", "H -0.627 0.890 -3.157", "H -0.118 2.595 -1.552", "H 1.563 0.993 -2.170"], "the reactants' complex": ["N 1.737 1.438 -2.472", "Si 0.735 0.881 -1.234", "N 1.398 -0.652 -0.488", "N -0.762 0.355 -1.808", "N 0.660 2.023 0.053", "Si -0.913 2.648 0.503", "Si 2.069 2.626 0.887", "O -0.469 -1.400 1.391", "C -1.719 -1.444 1.158", "C -2.659 -1.187 2.319", "O -2.204 -1.664 0.012", "O 0.573 -0.127 3.541", "O 1.490 -2.688 -2.467", "O -1.086 -3.274 -1.841", "H 2.366 2.230 -2.371", "H 1.941 0.887 -3.303", "H 0.708 -1.034 0.216", "H 2.293 -0.526 -0.004", "H -1.345 -0.315 -1.304", "H -1.266 0.853 -2.537", "H -0.666 3.662 1.560", "H -1.798 1.593 1.044", "H -1.589 3.306 -0.640", "H 2.343 4.046 0.550", "H 1.886 2.525 2.356", "H 3.228 1.797 0.476", "H -1.212 -4.170 -1.497", "H -2.651 -0.106 2.535", "H -2.306 -1.705 3.223", "H -3.687 -1.492 2.084", "H 0.619 0.806 3.288", "H 1.487 -2.311 -3.359", "H 0.154 -0.580 2.764", "H 0.545 -2.938 -2.289", "H -1.438 -2.670 -1.133", "H 1.537 -1.393 -1.214"], "saddle 1": ["N -1.462 -0.339 0.246", "Si -0.760 1.044 -0.422", "N -0.157 2.300 0.568", "N -2.262 1.913 -1.100", "N 0.194 0.618 -1.777", "Si 1.603 1.579 -2.181", "Si -0.313 -0.752 -2.753", "O 2.340 -3.955 -1.176", "C 1.992 -3.067 -0.350", "C 0.871 -3.399 0.629", "O 2.502 -1.904 -0.306", "O -0.056 -0.559 3.487", "O 1.584 0.086 1.253", "O -1.459 1.801 3.093", "H -0.860 -1.105 0.539", "H -2.266 -0.260 0.867", "H 0.762 2.133 0.979", "H -1.047 2.088 2.241", "H -2.936 2.177 -0.368", "H -2.779 1.324 -1.768", "H 2.177 1.048 -3.438", "H 1.220 2.999 -2.379", "H 2.628 1.521 -1.115", "H 0.451 -0.727 -4.020", "H -1.762 -0.628 -3.054", "H -0.085 -2.045 -2.074", "H -1.232 2.494 3.731", "H -0.091 -3.265 0.105", "H 0.879 -2.735 1.504", "H 0.928 -4.448 0.951", "H 1.060 -0.265 2.001", "H -2.026 2.780 -1.601", "H -0.668 -1.284 3.292", "H 1.888 -0.699 0.727", "H -0.600 0.261 3.397", "H -0.259 3.271 0.274"], "intermediate 1": ["N -1.677 -0.385 0.231", "Si -0.516 0.797 -0.196", "N -0.149 2.243 0.705", "N -2.017 1.839 -1.074", "N 0.288 0.579 -1.748", "Si 1.580 1.650 -2.173", "Si -0.263 -0.708 -2.772", "O 2.764 -3.903 -0.629", "C 2.052 -3.012 -0.117", "C 0.813 -3.390 0.677", "O 2.315 -1.761 -0.236", "O 0.342 -0.421 3.326", "O 0.804 -0.078 0.726", "O -1.324 1.748 3.247", "H -1.432 -1.211 0.767", "H -2.669 -0.334 0.028", "H 0.793 2.335 1.080", "H -0.966 2.008 2.356", "H -2.709 2.196 -0.406", "H -2.535 1.275 -1.754", "H 2.199 1.200 -3.444", "H 1.099 3.046 -2.359", "H 2.629 1.688 -1.122", "H 0.496 -0.663 -4.046", "H -1.709 -0.557 -3.091", "H -0.084 -2.049 -2.167", "H -1.078 2.473 3.841", "H -0.078 -3.020 0.145", "H 0.828 -2.900 1.662", "H 0.734 -4.477 0.803", "H 0.658 -0.263 1.698", "H -1.663 2.649 -1.590", "H -0.163 -1.228 3.505", "H 1.432 -0.842 0.293", "H -0.302 0.323 3.435", "H -0.488 3.152 0.399"], "saddle 2": ["N -2.277 0.883 0.177", "Si -0.575 0.760 0.017", "N 0.614 1.514 1.101", "N -0.741 2.707 -0.825", "N 0.092 0.214 -1.529", "Si 1.745 0.523 -1.929", "Si -1.010 -0.568 -2.613", "O 1.726 -2.077 1.064", "C 2.166 -2.888 0.188", "C 1.245 -3.277 -0.963", "O 3.329 -3.372 0.206", "O -1.312 -0.569 3.298", "O -0.560 -0.751 0.880", "O -0.609 1.739 3.424", "H -2.816 0.125 0.583", "H -2.860 1.649 -0.140", "H 1.335 0.871 1.434", "H -0.094 1.761 2.506", "H -1.096 3.407 -0.167", "H -1.383 2.700 -1.622", "H 2.036 1.984 -1.938", "H 2.688 -0.091 -0.961", "H 2.037 -0.014 -3.280", "H -0.248 -1.170 -3.735", "H -1.995 0.385 -3.194", "H -1.783 -1.639 -1.939", "H 0.049 1.876 4.127", "H 1.363 -4.343 -1.207", "H 1.541 -2.703 -1.856", "H 0.194 -3.056 -0.742", "H 0.298 -1.264 0.877", "H 0.148 3.066 -1.182", "H -2.277 -0.661 3.355", "H -1.048 -0.723 2.301", "H -0.990 0.621 3.464", "H 1.071 2.382 0.821"], "intermediate 2": ["N 1.415 -1.496 0.014", "Si 0.412 -0.318 0.791", "N -0.420 -1.774 1.827", "N 1.142 1.035 -0.463", "N 1.043 0.500 2.213", "Si 2.633 0.074 2.762", "Si 0.048 1.693 2.987", "O -1.827 1.634 -1.642", "C -1.319 1.439 -2.785", "C -1.911 2.163 -3.981", "O -0.334 0.665 -2.990", "O -0.302 -2.009 -2.267", "O -1.124 0.131 0.397", "O -1.977 -3.144 -0.358", "H 1.547 -2.422 0.414", "H 2.246 -1.222 -0.506", "H -1.085 -1.401 2.510", "H -0.963 -2.386 1.194", "H 0.796 0.878 -1.427", "H 2.165 1.058 -0.496", "H 3.656 0.337 1.716", "H 2.719 -1.369 3.111", "H 2.965 0.874 3.965", "H 0.790 2.275 4.130", "H -0.314 2.787 2.048", "H -1.219 1.103 3.494", "H -2.848 -2.719 -0.339", "H -2.696 2.871 -3.686", "H -2.336 1.418 -4.674", "H -1.115 2.694 -4.525", "H -1.321 0.726 -0.386", "H 0.845 1.980 -0.203", "H 0.361 -1.933 -1.540", "H -0.412 -1.072 -2.554", "H -1.497 -2.704 -1.099", "H 0.237 -2.361 2.348"], "saddle 3": ["N 1.080 -1.195 -0.183", "Si 0.472 0.287 0.592", "N -1.183 -0.700 0.949", "N 1.943 1.277 -0.241", "N 1.137 0.240 2.242", "Si 2.328 -0.944 2.658", "Si 0.560 1.405 3.390", "O -2.131 1.908 -1.225", "C -1.416 1.266 -2.053", "C -1.848 1.220 -3.508", "O -0.373 0.629 -1.726", "O -0.175 -2.360 -2.381", "O -0.369 1.739 0.758", "O -2.675 -1.744 -1.414", "H 0.883 -2.066 0.311", "H 2.056 -1.219 -0.473", "H -1.803 -0.157 1.555", "H -1.724 -0.942 0.100", "H 1.738 1.419 -1.235", "H 2.865 0.835 -0.177", "H 3.495 -0.908 1.737", "H 1.795 -2.334 2.633", "H 2.830 -0.683 4.030", "H 1.161 1.084 4.713", "H 0.951 2.804 3.075", "H -0.913 1.361 3.572", "H -1.822 -2.030 -1.827", "H -2.444 0.304 -3.658", "H -0.976 1.163 -4.175", "H -2.473 2.084 -3.770", "H -1.106 1.877 0.109", "H 2.023 2.205 0.182", "H 0.284 -1.842 -1.657", "H -0.045 -1.834 -3.184", "H -3.114 -2.566 -1.152", "H -1.008 -1.586 1.433"], "intermediate 3": ["N -0.909 0.332 -1.730", "Si 0.256 0.141 -0.117", "N 0.872 1.985 -0.544", "N 1.300 0.225 1.366", "N -0.431 -1.524 0.197", "Si 0.308 -2.839 -0.640", "Si -1.742 -1.753 1.291", "O -0.638 2.767 1.728", "C -1.469 1.877 1.495", "C -2.837 1.881 2.128", "O -1.247 0.868 0.705", "O 3.772 -0.463 0.543", "O 1.480 -0.469 -1.211", "O 1.435 -0.126 -3.849", "H -1.405 1.226 -1.779", "H -0.396 0.221 -2.613", "H 0.499 2.652 0.147", "H 1.893 2.024 -0.483", "H 1.298 1.126 1.847", "H 1.022 -0.465 2.063", "H -0.412 -4.089 -0.257", "H 0.197 -2.764 -2.122", "H 1.734 -3.085 -0.296", "H -1.902 -3.211 1.556", "H -3.064 -1.289 0.786", "H -1.520 -1.121 2.619", "H 1.327 -1.003 -4.244", "H -3.606 1.659 1.375", "H -2.875 1.077 2.881", "H -3.042 2.841 2.616", "H 4.304 0.341 0.451", "H 2.893 -0.155 0.959", "H 2.366 -0.529 -0.808", "H -1.628 -0.394 -1.712", "H 1.536 -0.295 -2.874", "H 0.631 2.329 -1.476"], "saddle 4": ["N 1.385 -1.063 -1.233", "Si 0.742 -0.112 0.253", "N -0.896 0.329 1.093", "N 1.999 0.808 1.021", "N -1.440 -1.349 -1.103", "Si -1.797 -2.868 -0.492", "Si -2.114 -0.464 -2.356", "O 1.918 1.503 -2.302", "C 0.826 1.843 -1.841", "C 0.065 3.041 -2.338", "O 0.219 1.202 -0.868", "O -0.045 -1.033 3.729", "O 0.846 -1.556 1.121", "O 1.125 1.442 3.631", "H 0.519 -1.463 -1.642", "H 2.013 -1.830 -0.978", "H -1.115 1.328 1.104", "H -1.572 -0.158 0.467", "H 1.462 1.298 2.703", "H 2.797 0.265 1.348", "H -2.120 -2.861 0.972", "H -0.676 -3.856 -0.621", "H -2.973 -3.542 -1.142", "H -1.111 -0.030 -3.383", "H -2.768 0.813 -1.919", "H -3.176 -1.187 -3.135", "H 1.913 1.633 4.160", "H -0.954 2.738 -2.621", "H 0.575 3.503 -3.191", "H -0.027 3.770 -1.518", "H 0.563 -1.509 2.058", "H 2.336 1.654 0.564", "H 0.211 -1.615 4.459", "H 1.846 -0.453 -1.921", "H 0.427 -0.177 3.881", "H -1.003 -0.044 2.041"], "the products' complex": ["N 0.593 -0.974 0.262", "Si -0.731 -0.015 0.837", "N -1.763 -1.657 1.163", "N -0.874 0.421 2.524", "N 0.334 -0.431 -2.725", "Si 1.750 0.352 -3.313", "Si -1.216 -0.610 -3.455", "O -0.728 2.678 -1.029", "C 0.220 2.511 -0.242", "C 1.355 3.496 -0.148", "O 0.318 1.496 0.562", "O 1.048 -1.045 3.920", "O -1.922 0.432 -0.236", "O -0.272 -3.323 3.106", "H 0.646 -1.969 0.469", "H 0.368 -0.674 -1.719", "H -1.886 -2.187 0.295", "H -1.313 -2.293 1.846", "H -1.698 0.100 3.032", "H -0.709 1.400 2.751", "H 1.901 1.754 -2.833", "H 2.967 -0.386 -2.885", "H 1.687 0.387 -4.796", "H -1.036 -0.909 -4.900", "H -2.083 0.598 -3.376", "H -1.938 -1.732 -2.806", "H 0.291 -2.572 3.417", "H 2.308 2.972 -0.314", "H 1.239 4.304 -0.881", "H 1.384 3.917 0.869", "H -1.706 1.278 -0.693", "H 0.412 -0.462 3.412", "H 1.903 -0.928 3.479", "H 1.524 -0.565 0.271", "H 0.335 -3.909 2.630", "H -2.707 -1.456 1.506"]}, "run_times": ["search by a learned potential (OrbMol-v2) plus a model of solvation (36 atoms): 1,033 s on 32 vCPUs (AMD EPYC).", "convergence of saddles, with the descents to their ends, by B3LYP-D4 in C-PCM water, in PySCF, 11 runs (36 atoms): 584 to 1,851 s each on 16 vCPUs (AMD EPYC, Intel Xeon).", "relaxation of the lowest candidates by B3LYP-D4 in C-PCM water, in PySCF, 6 runs (36 atoms): 136 to 943 s each on 16 vCPUs (AMD EPYC, Intel Xeon).", "vibrations by B3LYP-D4 in C-PCM water, in PySCF, 9 runs (36 atoms): 1,077 to 1,575 s each on 32 vCPUs (AMD EPYC, Intel Xeon).", "def2-TZVPD single points in PySCF, in four functionals in SMD water, and in ωB97M-V also in C-PCM and a vacuum, 10 runs (36 atoms): 892 to 1,275 s each on 8 vCPUs (AMD EPYC, Intel Xeon).", "search by a learned potential (OrbMol-v2) plus a model of solvation, 3 runs (17 to 19 atoms): 194 to 685 s each on 16 vCPUs (AMD EPYC).", "relaxation of the lowest candidates by B3LYP-D4 in C-PCM water, in PySCF (19 atoms): 196 s on 8 vCPUs (AMD EPYC).", "vibrations by B3LYP-D4 in C-PCM water, in PySCF, 3 runs (17 to 19 atoms): 131 to 234 s each on 16 vCPUs (AMD EPYC).", "relaxation of the lowest candidates by B3LYP-D4 in C-PCM water, in PySCF, 4 runs (8 to 17 atoms): 30 to 272 s each on 4 vCPUs (AMD EPYC).", "search by a learned potential (OrbMol-v2) plus a model of solvation, 2 runs (8 to 10 atoms): 22 to 133 s each on 4 vCPUs (AMD EPYC).", "vibrations by B3LYP-D4 in C-PCM water, in PySCF, 2 runs (8 to 10 atoms): 50 to 86 s each on 4 vCPUs (AMD EPYC).", "def2-TZVPD single points in PySCF, in four functionals in SMD water, and in ωB97M-V also in C-PCM and a vacuum, 5 runs (8 to 19 atoms): 44 to 500 s each on 4 vCPUs (AMD EPYC)."]}